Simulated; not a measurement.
{"formula": "Sr2ZrF8", "space_group": "I-42m", "property": "dielectric response", "method": {"name": "r²SCAN perturbation theory, at 0 K", "program": "dft"}, "notes": ["The indices and the reflectance, at normal incidence, hold well below the gap and above the vibrations, and the polarisability is by Clausius and Mossotti's relation. A single permittivity is a mean over directions, and the single index and the reflectance follow from the mean electronic permittivity. The principal indices are listed lowest first, and the birefringence is their spread.", "Tensors have x along a and y in the plane of a and b, and a Born tensor is that of the atom at its site's listed position, with a row for each direction of the field. An element's sites are numbered in the structure's order.", "The listed frequencies are harmonic, at Γ and transverse, with each degenerate set given once, and a negative one is imaginary. Stability away from Γ wasn't calculated.", "The remaining notes are on the crystal's structure and ground state.", "The gap of a halide in r²SCAN is typically 25 to 35% too narrow, by our tests."], "caution": "Some of these results are doubtful; see the notes after them.", "structure": {"cell": {"a": 5.42, "c": 11.668}, "sites": [["Sr", "4e", 0, 0, 0.3318], ["Zr", "2a", 0, 0, 0], ["F", "8i", 0.1708, 0.1708, 0.1572], ["F", "8i", 0.2473, 0.2473, 0.4493]], "relaxed_in": "r²SCAN", "starting_structure": "a calculated one, made by putting other elements into a structure from the Materials Project or the Crystallography Open Database and relaxing it with the learned potential PET-OMat"}, "values": {"static_permittivity": null, "electronic_permittivity": 2.23, "ionic_permittivity": null, "refractive_index": 1.49, "principal_refractive_indices": [1.488, 1.488, 1.502], "birefringence": 0.015, "reflectance_below_the_gap": 0.039, "electronic_polarisability_Å3_per_formula_unit": 11.9, "static_permittivity_tensor": null, "electronic_permittivity_tensor": [[2.21, 0, 0], [0, 2.21, 0], [0, 0, 2.26]], "born_charges_e": [{"site": "Sr", "mean": 2.52, "tensor": [[2.45, 0.06, 0], [0.06, 2.45, 0], [0, 0, 2.64]]}, {"site": "Zr", "mean": 4.59, "tensor": [[4.65, 0, 0], [0, 4.65, 0], [0, 0, 4.47]]}, {"site": "F1", "mean": -1.19, "tensor": [[-1.04, -0.35, -0.16], [-0.35, -1.04, -0.16], [-0.15, -0.15, -1.5]]}, {"site": "F2", "mean": -1.22, "tensor": [[-1.35, -0.69, -0.37], [-0.69, -1.35, -0.37], [-0.34, -0.34, -0.94]]}], "infrared_active_frequencies_cm-1": [38, 112, 145, 157, 233, 237, 248, 261, 319, 346, 367, 496, 505], "permittivity_that_each_adds": null, "other_optical_frequencies_cm-1": [-31, 86, 128, 218, 245, 260, 302, 372, 582], "highest_polar_longitudinal_frequency_cm-1": 596}, "ground_state": {"method": "r²SCAN", "program": "dft", "energy_above_hull_meV_per_atom": 62, "magnetic_order": "none"}, "notes_on_the_results": {"notes": ["The static permittivity is too unsure to count as a result. A vibration at Γ is imaginary, at 31i cm⁻¹, so in r²SCAN the crystal would distort, unless zero-point motion or heat holds it. The ions' response holds only at a minimum. Moving the atoms along the vibration at 31i cm⁻¹ would lower the space group to I-4. As calculated, the static permittivity would be 28.0 in the plane of a and b and 8.82 along c, with a mean of 21.6.", "The lowest optical vibration's kinetic energy is 100% F, and the highest one's 100% F.", "By site, the lowest vibration's kinetic energy is 79% F2 and 21% F1."], "on_the_method": {"known_error": "In our tests against measurements, in r²SCAN, electronic permittivities under 5, in transition metals' compounds, were typically 10% off (4 crystals)."}}, "run_times": {"this_property": ["r²SCAN DFPT Γ-point phonons, permittivity and Born charges with their ground state (11 atoms, 75 k-points, further k-points of its own for the field's response): 15 s on 16 vCPUs (AMD EPYC)."]}}